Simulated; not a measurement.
{"material": "amorphous As₁₄Se₈₆", "family": "selector and phase-change alloys", "design": {"base": "Se", "second": "As", "second_percent": 14, "third": null, "third_percent": 0, "fourth": null, "fourth_percent": 0}, "nominal_atomic_percent": {"As": 14.0, "Se": 86.0}, "method": "One cell of this glass, which learned potentials quenched from the melt and DFT then relaxed. One cell's values scatter about the glass's. The melts were cooled under a load, which was chosen to bring six trial glasses near their measured densities. So fast a quench leaves more disorder than a real glass has, and the composition may really crystallise or unmix. VASP then calculated the cells in r²SCAN+rVV10 at one k-point, without spin. A cell counts as relaxed if no force is over 0.15 eV/Å. A learned potential proposes how the ions follow a strain or a field, and directions in which it slides are pinned. That can leave one cell's modulus a fifth too high. The moduli are Voigt's averages, an upper bound. Neighbours are counted within 0.4 Å of the sum of their covalent radii but not across four-membered rings, and their means are over the atoms. The mean bond length averages each kind of bond's median. The formation energy is from the elements' crystals and molecules, whose runs had their own cutoff and k-meshes, with no correction. The electrons' responses are plain r²SCAN's. The spectrum is of independent electrons on a finer mesh, with the empty bands raised by HSE06's shift. Tauc's line is fitted where α is 100,000 to 400,000 per cm. The index is at 1550 nm, from that spectrum alone. The index leaves out the defects' absorption, below the Tauc gap or under 0.25 eV in r²SCAN. A nearly gapless cell's index can be a fifth from the others'.", "check_against_measurements": {"summary": "Against measurements on chalcogenide films and glasses, this method's mean error, and its root-mean-square error in a change, were: density 3% low and 4% (32 cases, and 1 with no value); Young's modulus 14% low and 20% (32 cases); index 7% high and 11% (18 cases); dielectric constant κ 4% high and 24% (8 cases, and 2 with no value); Tauc gap 22% low and 29% (27 cases). Over amorphous materials of all sorts, they were 1% high and 2% for 50 bond lengths, and 1% high and 13% for 53 coordination numbers. Between like materials the Tauc gap did no better than predicting no change. There were too few cases to judge dielectric constant κ. No formation energy or thermal conductivity was compared.", "properties": {"density": {"bar": "met", "least_change_taken_as_resolved": "10%"}, "Young's modulus": {"bar": "missed, with an error in a change of 20%, against a bar of 13% and 44% for predicting no change", "least_change_taken_as_resolved": "22%"}, "refractive index": {"bar": "missed, with an error in a change of 11%, against a bar of 3.5% and 22% for predicting no change", "least_change_taken_as_resolved": "13%"}, "mean bond length": {"bar": "missed, with an error in a change of 2.7% among films, against a bar of 2% and 22% for predicting no change", "least_change_taken_as_resolved": "4%"}, "mean coordination number": {"bar": "missed, with an error in a change of 13% (15% among films), against a bar of 10% and 69% for predicting no change", "least_change_taken_as_resolved": "17%"}}, "failed": {"Tauc gap, between like materials": "an error in a change of 29%, against a bar of 9% and 24% for predicting no change"}}, "atoms_in_the_cell": {"As": 14, "Se": 86}, "density_g_per_cm3": 4.191, "mean_coordination": 2.14, "mean_bond_length_angstrom": 2.386, "formation_energy_ev_per_atom": 0.055, "static_dielectric_constant": 9.163, "refractive_index": 2.692, "tauc_gap_ev": 1.459, "electronic_dielectric_constant": 7.061, "hse06_gap_between_levels_at_gamma_ev": 1.462, "failures": ["It gave no elastic constants. They came out unstable, which this method's noise can cause."], "structure_from_the_learned_potential": {"cubic_cell_side_angstrom": 14.489, "positions_angstrom": {"As": [[10.956, 11.242, 10.259], [2.389, 2.266, 12.816], [3.88, 4.605, 6.269], [9.98, 13.771, 8.494], [11.856, 0.353, 3.709], [8.169, 1.196, 3.117], [6.339, 2.207, 13.543], [2.22, 0.052, 4.278], [1.546, 3.907, 8.514], [5.238, 6.525, 8.708], [12.51, 2.728, 9.873], [6.24, 10.56, 12.721], [11.869, 4.314, 3.016], [8.597, 6.776, 10.726]], "Se": [[13.848, 5.537, 2.467], [13.045, 7.78, 2.331], [13.567, 1.175, 5.208], [6.23, 6.367, 13.883], [7.801, 13.278, 3.115], [9.174, 11.174, 6.334], [11.799, 4.781, 5.422], [2.435, 10.887, 7.749], [9.759, 3.389, 11.896], [6.179, 1.987, 6.907], [5.473, 11.721, 6.085], [2.829, 5.684, 4.412], [1.133, 12.789, 11.821], [6.8, 8.893, 3.861], [9.622, 10.299, 2.01], [3.077, 7.065, 9.698], [12.068, 13.632, 0.068], [12.13, 4.904, 8.854], [14.411, 2.121, 8.568], [10.57, 5.397, 0.036], [12.496, 10.194, 11.79], [3.897, 4.217, 12.914], [6.867, 3.224, 8.794], [1.212, 9.275, 4.641], [1.115, 12.829, 2.868], [7.769, 4.674, 11.704], [14.202, 11.015, 5.114], [13.064, 9.995, 6.975], [0.745, 5.621, 6.907], [2.991, 4.766, 0.531], [7.453, 12.171, 11.319], [8.096, 0.542, 13.999], [8.726, 12.273, 1.173], [8.177, 9.947, 8.083], [4.878, 5.751, 3.114], [11.83, 6.265, 10.699], [9.199, 1.347, 10.989], [9.416, 1.639, 1.095], [9.493, 4.635, 5.788], [5.591, 11.935, 0.189], [3.706, 1.316, 11.035], [10.082, 5.772, 2.31], [2.992, 7.993, 13.345], [14.082, 9.14, 10.361], [4.896, 10.153, 4.481], [13.335, 3.279, 12.083], [12.462, 7.922, 6.165], [11.658, 12.908, 5.161], [1.9, 1.884, 2.784], [12.677, 11.392, 0.368], [10.25, 8.178, 5.299], [4.702, 10.988, 8.239], [3.282, 11.698, 14.248], [2.676, 2.61, 6.853], [0.603, 8.875, 2.399], [14.107, 0.288, 0.02], [4.338, 0.347, 1.458], [11.847, 10.925, 2.517], [13.981, 7.026, 11.333], [1.072, 3.991, 11.804], [9.089, 6.786, 6.748], [2.719, 11.34, 2.086], [4.923, 4.309, 9.596], [5.013, 0.326, 12.739], [5.76, 3.517, 5.157], [6.4, 7.758, 10.516], [6.922, 4.967, 1.076], [4.529, 14.223, 3.709], [10.018, 1.646, 4.593], [0.015, 0.387, 12.213], [10.976, 7.511, 13.588], [4.834, 8.14, 0.262], [9.58, 1.645, 8.61], [1.659, 7.605, 7.94], [4.252, 10.774, 11.549], [9.631, 11.952, 12.169], [8.911, 8.178, 12.708], [0.006, 12.492, 9.805], [1.53, 13.035, 8.123], [12.126, 13.679, 7.329], [6.424, 6.722, 4.626], [5.497, 2.578, 1.289], [1.512, 6.489, 14.442], [8.399, 13.348, 6.785], [10.035, 9.207, 9.304], [0.175, 2.921, 4.147]]}}, "structure_relaxed_by_dft": {"cubic_cell_side_angstrom": 14.592, "positions_angstrom": {"As": [[11.025, 11.27, 10.481], [2.589, 2.436, 12.772], [3.841, 4.584, 6.31], [10.074, 13.825, 8.596], [11.9, 0.376, 3.917], [8.159, 1.114, 3.262], [6.562, 2.204, 13.596], [1.895, 14.538, 4.2], [1.651, 3.735, 8.5], [5.138, 6.601, 8.859], [12.691, 2.604, 9.965], [6.335, 10.75, 12.901], [11.74, 4.59, 2.952], [8.467, 6.811, 10.729]], "Se": [[13.904, 5.555, 2.485], [13.294, 7.852, 2.242], [13.35, 1.269, 5.613], [6.512, 6.559, 14.404], [7.75, 13.302, 3.207], [9.201, 11.173, 6.424], [11.806, 4.883, 5.37], [2.337, 10.818, 7.606], [9.858, 3.447, 11.878], [6.334, 2.171, 6.983], [5.504, 11.694, 6.123], [2.822, 5.745, 4.469], [1.081, 12.865, 11.883], [6.927, 8.902, 3.817], [9.963, 10.384, 2.128], [2.962, 7.069, 9.869], [12.264, 13.916, 14.581], [12.212, 4.672, 8.739], [0.035, 1.926, 8.741], [10.391, 5.538, 0.091], [12.623, 10.12, 11.881], [4.104, 4.367, 12.91], [7.017, 3.524, 8.773], [1.343, 9.354, 4.595], [0.996, 12.883, 2.583], [7.854, 4.751, 11.881], [14.303, 10.979, 5.102], [13.234, 9.936, 6.958], [0.793, 5.529, 7.004], [3.053, 4.867, 0.386], [7.645, 12.405, 11.647], [8.197, 0.463, 14.208], [8.848, 12.29, 1.363], [8.256, 9.974, 8.214], [4.831, 5.788, 3.21], [11.775, 6.106, 10.499], [9.216, 1.409, 11.005], [9.435, 1.559, 1.27], [9.513, 4.674, 5.85], [5.925, 11.965, 0.464], [3.879, 1.288, 11.044], [10.217, 6.362, 2.32], [3.287, 8.233, 13.624], [14.111, 9.019, 10.369], [5.077, 10.27, 4.33], [13.568, 3.418, 12.083], [12.503, 7.89, 6.14], [11.665, 12.913, 5.201], [1.167, 1.771, 2.819], [12.833, 11.633, 0.189], [10.256, 8.192, 5.346], [4.612, 10.761, 8.106], [3.697, 12.617, 14.571], [2.66, 2.496, 6.709], [0.788, 8.837, 2.357], [14.311, 0.438, 14.454], [4.058, 0.307, 1.247], [12.206, 11.095, 2.392], [13.868, 6.873, 11.273], [1.188, 4.103, 11.751], [9.139, 6.818, 6.856], [2.789, 11.556, 2.032], [4.999, 4.335, 9.681], [5.184, 0.346, 12.744], [5.804, 3.643, 5.185], [6.223, 7.712, 10.76], [7.05, 4.816, 1.264], [4.204, 14.417, 3.503], [9.992, 1.585, 4.755], [0.159, 0.478, 12.147], [10.944, 7.438, 13.436], [4.968, 8.231, 0.628], [9.651, 1.584, 8.635], [1.562, 7.546, 8.082], [4.278, 11.301, 11.985], [9.782, 11.929, 12.488], [8.902, 8.271, 12.666], [14.584, 12.418, 9.878], [1.484, 12.945, 8.149], [12.215, 13.549, 7.379], [6.447, 6.769, 4.668], [5.724, 2.784, 1.2], [1.671, 6.633, 14.397], [8.493, 13.37, 6.904], [10.134, 9.271, 9.425], [14.364, 2.969, 4.335]]}}, "run_times": ["melt and quench on a learned NEP in LAMMPS, and an anneal on PET-MAD-S 1.6, 6 runs (100 atoms): 725 to 1,108 s each on 4 vCPUs (AMD EPYC, Intel Xeon).", "r²SCAN+rVV10 relaxation in VASP, 6 runs (100 atoms): 564 to 3,057 s each on 16 vCPUs (AMD EPYC, Intel Xeon).", "r²SCAN response to a field in VASP, 3 runs (100 atoms): 1,364 to 3,310 s each on 16 vCPUs (AMD EPYC, Intel Xeon).", "r²SCAN+rVV10 force constants in VASP, 3 runs (100 atoms): 422 to 781 s each on 16 vCPUs (AMD EPYC, Intel Xeon).", "r²SCAN+rVV10 elastic constants in VASP, 5 runs (100 atoms): 684 to 1,525 s each on 16 vCPUs (AMD EPYC, Intel Xeon).", "HSE06 levels in VASP, 4 runs (100 atoms): 198 to 472 s each on 16 vCPUs (AMD EPYC, Intel Xeon).", "r²SCAN optical spectrum in VASP, 4 runs (100 atoms): 577 to 844 s each on 16 vCPUs (AMD EPYC, Intel Xeon).", "r²SCAN response to a field in VASP, with no result: 3,125 s on 16 vCPUs (Intel Xeon).", "r²SCAN+rVV10 elastic constants in VASP, with no result: 1,231 s on 16 vCPUs (AMD EPYC)."]}